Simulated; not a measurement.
{"formula": "Ti4CrAl3", "space_group": "P4/mmm", "property": "optical response and colour of a metal", "method": {"name": "r²SCAN", "program": "dft", "known_error": "In our tests on 21 metals, its reflectance near 633 nm missed the measured one by 4 percentage points in the median, but by 19 to 28 in copper, TiN and AuAl₂, and in an earlier test by 38 in VN."}, "notes": ["The spectrum is that of independent particles, without local fields or spin–orbit coupling. The free electrons' damping isn't calculated, but taken as 0.1 eV. The transitions between bands are smeared by 0.1 eV, and their lifetimes, which would smooth peaks and dips, are left out.", "A reflectance is a flat surface's at normal incidence, and the colour is that of its mirror reflection in daylight. They and ε are means over polarisations. The film is free-standing and has that mean ε, and the sunlight is AM1.5G. The sphere is far smaller than the wavelength, and a value for a range is a mean over photon energy.", "These are the figures of the magnetic order that is given, and can change much with that order. The plasma energy and colour can be far off if the moments are false.", "The lowest plasmon is taken as the first energy at which ε₁ rises through zero with an ε₂ under 2, or under 5 if that zero is sharp. The strongest peak of energy loss can lie far higher. Over 8 eV ε₁ often grazes zero, so the plasmon can be many eV wide, and another zero could have counted. Its energy hasn't been tested against measurement.", "The remaining notes are on the crystal's structure and ground state.", "r²SCAN puts the magnetic metals Cr, Fe and Co too low in energy beside many of their compounds, so one that has been made can seem unstable, most of all where that element is among its competing phases.", "r²SCAN can give a metal moments that are too large, or that the real one lacks, and can choose the wrong order."], "structure": {"cell": {"a": 3.074, "c": 13.191}, "sites": [["Ti", "2g", 0, 0, 0.1047], ["Ti", "2g", 0, 0, 0.3677], ["Cr", "1c", 0.5, 0.5, 0], ["Al", "1d", 0.5, 0.5, 0.5], ["Al", "2h", 0.5, 0.5, 0.2359]], "relaxed_in": "r²SCAN", "starting_structure": "a calculated one from the Alexandria database"}, "values": {"unscreened_plasma_energy_of_free_electrons_eV": 3.01, "least_unscreened_plasma_energy_over_polarisations_eV": 1.24, "polarisation_of_plasmon_and_onset": "across c", "lowest_plasmon_eV": 16.83, "interband_onset_eV": null, "reflectance_percent": {"450 nm": 53, "550 nm": 52, "633 nm": 54, "650 nm": 54}, "permittivity_at_633_nm": {"ε1": 4.1, "ε2": 23}, "interband_ε2": {"0.5 eV": 34, "0.75 eV": 34, "1 eV": 33, "1.25 eV": 33, "1.5 eV": 30, "2 eV": 23, "3 eV": 18, "5 eV": 6.9}, "colour_CIELAB": {"L*": 78, "a*": 1, "b*": 0, "C*": 1}, "sunlight_absorbed_by_an_opaque_piece_percent": 44, "daylight_through_a_10_nm_film_percent": 20, "width_of_hyperbolic_range_eV": 0.0, "absorption_of_a_small_sphere_in_water_um2_per_um3": {"400 to 700 nm": 12, "700 to 1350 nm": 4.1}, "mean_interband_ε2_from_800_to_2500_nm": 33}, "ground_state": {"method": "r²SCAN", "program": "dft", "energy_above_hull_meV_per_atom": 71, "magnetic_order": "ferrimagnetic"}, "notes_on_the_results": {"notes": ["The free electrons' plasma energy is 3.01 eV (3.6 across c and 1.2 along c). The plasmon is given for light polarised across c, where the crystal conducts best. That polarisation's ε₁ first rises through zero at 0.67 eV, but with an ε₂ of 34 that is too damped to count as a plasmon. The lowest zero that is sharp, or has little loss, is the plasmon at 16.83 eV.", "Up to 8 eV, the mean ε₂ of the transitions between bands has a local peak of 11 at 6.8 eV. For light polarised across c, the ε₂ of the transitions between bands is already over 1 at 0.3 eV, the lowest energy that is looked at, so no onset is given. A clear window, in which it stays under 1 just above the plasmon, is looked for only where the plasmon lies under 5 eV.", "At 633 nm, depending on the polarisation, it reflects 55% across c and 52% along c, a contrast of 3 points.", "The absorption of a small sphere of it in water has no strong, clear peak between 0.5 and 5 eV, but rises to 76 μm² per μm³ by 5 eV. The sphere's plasmon needs ε₁ near −3.5 and a small ε₂.", "From 5.38 eV to 6.62 eV, ε₁ is negative for one polarisation and positive for another, and that is the widest of several such stretches. But to count as hyperbolic it has to be larger in size than ε₂ in both, and no such range is 0.05 eV wide. Within that stretch it comes nearest at 5.67 eV, where ε is 1.5 + 6.5i across c and −1.6 + 7.0i along c."]}, "run_times": {"this_property": ["r²SCAN single point with independent-particle optics (8 atoms, 784 k-points, 101 bands, k·p interpolation between the k-points, spin-polarised): 2.7 min on 4 vCPUs (AMD EPYC)."]}}